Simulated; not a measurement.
{"formula": "SrMgSi", "space_group": "Pnma", "property": "point defect", "of": {"defect": "P on Si's site"}, "method": {"name": "r²SCAN supercell at one k-point, searched from several starting structures in PBEsol, corrected for its size, and set against HSE06's band edges", "program": "VASP 6.6.1, with our DFT code for the band edges and the permittivity, and pydefect 0.10.1 for the correction"}, "notes": ["Aligned by the mean electrostatic potential, HSE06's valence-band top lies 0.16 eV below r²SCAN's, and its conduction-band bottom 0.04 eV below r²SCAN's, whose gap is 0.23 eV with the supercell's settings. Unless it is said below, a deep level stays put while those edges move, so its depth changes by that edge's shift.", "Only the nearest neighbours are listed, so longer bonds may be left out.", "The remaining notes are on the crystal's structure and ground state.", "A real form can lie above another if it is made at high pressure or temperature. DFT can also misrank two forms, as r²SCAN puts rutile above anatase, and hcp Co above bcc."], "caution": "Some of these results are doubtful; see the notes after them.", "structure": {"cell": {"a": 7.82, "b": 4.597, "c": 8.476}, "sites": [["Sr", "4c", 0.0139, 0.25, 0.1843], ["Mg", "4c", 0.1427, 0.25, 0.5646], ["Si", "4c", 0.2824, 0.25, 0.8923]], "relaxed_in": "r²SCAN", "starting_structure": "a calculated one from the Materials Project"}, "values": {"host_band_gap_eV": 0.35, "stable_charges": [1, 0], "transition_levels": [{"charges": "+1/0", "above_valence_band_eV": 0.35, "below_conduction_band_eV": 0.01, "kind": "shallow donor"}], "formation_energy_with_fermi_level_at_valence_band_top_eV": {"+1": 0.14, "0": 0.48}, "formation_energy_with_fermi_level_in_mid_gap_eV": 0.31, "growth_for_these_energies": {"favours_the_defect": "most", "chemical_potentials_from_elements_at_0_K_eV": {"P": -2.67, "Si": -0.98}, "in_equilibrium_with": ["solid Sr₂Mg₁₇ from the Materials Project", "solid SrMg₂P₂ (structure by analogy)", "solid Sr₂MgP₂ from OQMD"]}}, "ground_state": {"method": "r²SCAN", "program": "our DFT code", "energy_above_hull_meV_per_atom": 12, "magnetic_order": "none"}, "notes_on_the_results": {"notes": ["Charges from +1 to −1 were calculated, in a supercell of 48 atoms whose images lie 11.5 Å apart. There, at one mean-value k-point, away from Γ, VASP relaxed ten defect structures with PBEsol, and then, with r²SCAN, the best at each charge that the defect held. A relaxation stops, often at its first step in the second functional, once it is predicted to gain under 4 meV more in the first or 8 meV in the second, and that gain is counted. One that runs out of steps may have up to 50 meV left. The size correction (after Kumagai and Oba) uses a static permittivity of 24 to 30 by axis, from our DFT code's perturbation theory with r²SCAN. That functional gives this crystal a direct gap of only 0.27 eV, so the permittivity is a rough one, from a coarse k-mesh that avoids the points of high symmetry.", "The level (+1/0) is shallow: no deeper state of its electron was found by a search that began in PBEsol, and a hydrogen-like model with a calculated band mass of 0.4 free-electron masses binds it by under 0.01 eV.", "At a charge of +1, it has 4 Mg at 2.78 to 3.05 Å and 5 Sr at 3.21 to 3.35 Å, where Si had 4 Mg at 2.79 to 2.98 Å and 5 Sr at 3.25 to 3.33 Å.", "At a charge of −1 the extra electrons spread widely from each of the search's usual starting structures that settled in PBEsol, whose conduction band lies too low. So four distorted starting structures were relaxed again at a k-point where that band lies 0.25 eV higher. None gave a settled structure with those electrons localised in the gap. A DX centre isn't ruled out.", "The remaining notes are on the crystal's structure and ground state.", "The crystal lies 12 meV per atom above another structure of this formula, one built by analogy with a form of BaMgSi, in space group P4/nmm.", "In r²SCAN, a gap as narrow as this crystal's is often half the real one, or less."], "on_the_method": {"known_error": "Twenty donors' levels were 0.15 eV from measured ones on average, but the seven deeper than 0.1 eV were 0.4 off and the worst 1.4; formation energies were 0.5 eV off for Schottky and Frenkel pairs, nearly all in halides, and a like calculation of neutral oxygen vacancies was 0.8 eV off."}}, "run_times": {"this_property": ["Our DFT code, r²SCAN single point (12 atoms, 45 k-points): 5 s on 4 vCPUs (AMD EPYC).", "Our DFT code, HSE06 single point with band energies, 2 runs (12 atoms, 54 k-points, bands at 4 k-points): 80 to 91 s each on 16 vCPUs (Intel Xeon).", "Our DFT code, r²SCAN single point with band energies (12 atoms, 72 k-points, bands at 4 k-points): 7 s on 4 vCPUs (AMD EPYC).", "Our DFT code, r²SCAN DFPT permittivity and Born charges with their ground state (12 atoms, 45 k-points): 98 s on 16 vCPUs (Intel Xeon).", "Our DFT code, r²SCAN DFPT Γ-point phonons with their ground state (12 atoms, 45 k-points): 7.0 min on 16 vCPUs (Intel Xeon).", "pydefect, finite-size charge corrections, 9 runs: 2 to 3 s each on 4 vCPUs, summing to 25 s.", "Its runs, timed or not, include those on the perfect crystal, and any on an element, but not those behind its hull of competing phases."]}}